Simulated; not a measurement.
{"material": "amorphous Si₀.₆Ta₀.₄O₁.₆N₀.₄ on monolayer WS₂", "family": "amorphous insulators on monolayer channels", "design": {"channel": "WS2", "host": "Si", "guest": "Ta", "share": 0.4, "nitrogen": 0.2}, "what": "one cell of amorphous Si₀.₆Ta₀.₄O₁.₆N₀.₄", "formula": "Ta14N14O56Si21", "method": "Quenched from the melt with the learned potential PET-MAD, which also gave the vibrations, and relaxed with its cell in r²SCAN (our DFT code). The gap with vibrations is from one snapshot, so its difference from the gap at rest is noisy. A gap is at Γ. It passes over one filled level for every 20 anions, and up to as many empty ones that are spread over fewer than ten atoms. The optical permittivity is from r²SCAN in VASP.", "check_against_measurements": {"summary": "This method failed its check, against 20 barriers for holes by photoemission on MoS₂ and WS₂ of one or more layers. A change of insulator was 1.31 eV off (root mean square), where 0.5 was allowed and predicting no change gives 1.28. The values were 1.0 eV off, and the worst, one each of TiO₂ and ZnO, 2.5 eV. Three changes of channel on silica were 0.95 eV off, against 0.57. Six conduction edges by internal photoemission were from 0.4 eV too low to 1.4 eV too high. These figures are from before hydrogen was tethered to the anions in the melt. The channel's gap, which the barrier for electrons subtracts, is unchecked, as are the density, the permittivity and the bonds.", "properties": {}}, "caveats": ["By our own rule, a cell is partly crystallised if its cations' strongest Bragg peak is over half a perfect crystal's. Glassy ones have 0.15 to 0.4 of it, and some lie between.", "The hybrid's gaps of these glasses can miss those of real films by about 2 eV either way. Silica's is 9.9 eV against a measured 8.9 (Afanas'ev and Stesmans, 2000)."], "quench_ps": 13.8, "partly_crystallised": false, "density_g_cm3": 4.493, "optical_permittivity_zz": 3.17, "gap_ev": {"r2scan": 3.524, "hse06": 4.32, "dielectric_dependent_pbe0": 5.631, "dielectric_dependent_pbe0_with_vibrations": 5.232}, "cations": {"Si": {"anions_around": 4.0, "median_bond_angstrom": 1.643}, "Ta": {"anions_around": 5.286, "median_bond_angstrom": 1.97}}, "largest_force_left_ev_angstrom": 0.045, "structure_from_learned_potential": {"lattice_angstrom": [[11.596, 0.0, 0.0], [0.0, 11.596, 0.0], [0.0, 0.0, 11.596]], "sites_fractional": [["O", 0.5869, 0.299, 0.252], ["Si", 0.4687, 0.4298, 0.9278], ["Ta", 0.3897, 0.6824, 0.0641], ["O", 0.8792, 0.9759, 0.0942], ["Si", 0.4579, 0.7759, 0.4934], ["Si", 0.0487, 0.1989, 0.3604], ["N", 0.5289, 0.7204, 0.1536], ["O", 0.1564, 0.8914, 0.8352], ["O", 0.0261, 0.6851, 0.0954], ["N", 0.0376, 0.0897, 0.9128], ["O", 0.4445, 0.1005, 0.5597], ["O", 0.518, 0.4965, 0.3823], ["O", 0.9158, 0.2059, 0.0923], ["Ta", 0.9589, 0.2161, 0.7983], ["O", 0.1545, 0.2582, 0.4466], ["Ta", 0.6447, 0.3881, 0.7127], ["Si", 0.0195, 0.616, 0.8521], ["Ta", 0.2604, 0.2536, 0.829], ["Si", 0.834, 0.8614, 0.169], ["Si", 0.5545, 0.0272, 0.5078], ["O", 0.6693, 0.0631, 0.5776], ["O", 0.1341, 0.7669, 0.3425], ["O", 0.1505, 0.6244, 0.9024], ["N", 0.2384, 0.4875, 0.6262], ["N", 0.9664, 0.2976, 0.6446], ["Si", 0.5659, 0.8661, 0.1715], ["Ta", 0.2418, 0.7598, 0.8688], ["O", 0.2498, 0.0887, 0.8075], ["O", 0.5683, 0.069, 0.3747], ["Ta", 0.3153, 0.1784, 0.5027], ["N", 0.9519, 0.8394, 0.2544], ["O", 0.1306, 0.4749, 0.278], ["O", 0.9957, 0.1133, 0.4598], ["O", 0.2362, 0.782, 0.0425], ["O", 0.7351, 0.3275, 0.5714], ["Ta", 0.1235, 0.7863, 0.167], ["O", 0.7924, 0.5347, 0.4841], ["Si", 0.1259, 0.025, 0.8109], ["Ta", 0.3868, 0.5041, 0.539], ["O", 0.9255, 0.5354, 0.3022], ["O", 0.324, 0.8105, 0.4608], ["O", 0.7407, 0.3493, 0.087], ["N", 0.3764, 0.3424, 0.4816], ["Ta", 0.4475, 0.3478, 0.3279], ["Si", 0.6108, 0.3665, 0.1309], ["O", 0.3967, 0.7662, 0.9113], ["O", 0.4665, 0.139, 0.149], ["O", 0.5234, 0.8926, 0.534], ["O", 0.2935, 0.2285, 0.9959], ["Si", 0.2604, 0.525, 0.2729], ["O", 0.719, 0.1439, 0.0013], ["O", 0.1357, 0.688, 0.5376], ["O", 0.5887, 0.4496, 0.8553], ["O", 0.072, 0.1293, 0.2404], ["O", 0.9281, 0.5562, 0.9452], ["Si", 0.1626, 0.6101, 0.6499], ["O", 0.2084, 0.0475, 0.5076], ["Si", 0.4261, 0.208, 0.0354], ["Ta", 0.0098, 0.0726, 0.086], ["O", 0.2625, 0.6432, 0.1874], ["O", 0.9141, 0.7171, 0.4457], ["O", 0.5885, 0.9147, 0.0346], ["Si", 0.0188, 0.445, 0.355], ["O", 0.8183, 0.7559, 0.0712], ["N", 0.507, 0.3298, 0.0315], ["N", 0.2954, 0.5841, 0.4039], ["O", 0.2609, 0.2441, 0.6463], ["O", 0.0635, 0.0392, 0.6807], ["O", 0.5311, 0.7286, 0.386], ["O", 0.5253, 0.4483, 0.6283], ["Si", 0.4664, 0.0662, 0.272], ["Ta", 0.5863, 0.617, 0.2798], ["Si", 0.8107, 0.2561, 0.0142], ["O", 0.6056, 0.5011, 0.165], ["O", 0.9745, 0.3129, 0.3285], ["N", 0.8606, 0.2988, 0.8877], ["O", 0.7404, 0.6561, 0.3019], ["O", 0.656, 0.0065, 0.7946], ["N", 0.4125, 0.5467, 0.9936], ["N", 0.3489, 0.4197, 0.2296], ["O", 0.7034, 0.8804, 0.2171], ["O", 0.4439, 0.6619, 0.5753], ["O", 0.6343, 0.2245, 0.7454], ["Si", 0.0732, 0.0251, 0.5383], ["Si", 0.2309, 0.7098, 0.4379], ["Si", 0.8445, 0.6126, 0.3841], ["Ta", 0.8623, 0.4217, 0.587], ["N", 0.1163, 0.3144, 0.7988], ["O", 0.4734, 0.1202, 0.9302], ["O", 0.0373, 0.5847, 0.7169], ["O", 0.0281, 0.9011, 0.4921], ["N", 0.4562, 0.9302, 0.2349], ["O", 0.3774, 0.1634, 0.3393], ["Si", 0.9949, 0.8142, 0.3888], ["Si", 0.9168, 0.6872, 0.0045], ["N", 0.0262, 0.4548, 0.5016], ["O", 0.112, 0.9385, 0.1166], ["Si", 0.7052, 0.1082, 0.7039], ["O", 0.2465, 0.7001, 0.7189], ["Ta", 0.6116, 0.0425, 0.9434], ["Ta", 0.1202, 0.3495, 0.6022], ["O", 0.7856, 0.4804, 0.7188], ["O", 0.8403, 0.1161, 0.7264], ["O", 0.3811, 0.3679, 0.8345], ["O", 0.9617, 0.7452, 0.882]]}, "structure_after_r2scan": {"lattice_angstrom": [[11.449, -0.238, -0.093], [-0.238, 11.721, -0.122], [-0.093, -0.122, 11.615]], "sites_fractional": [["O", 0.5949, 0.3264, 0.2691], ["Si", 0.4808, 0.4273, 0.9343], ["Ta", 0.3861, 0.6751, 0.0602], ["O", 0.8696, 0.9694, 0.0892], ["Si", 0.4615, 0.7802, 0.4908], ["Si", 0.0451, 0.1862, 0.3558], ["N", 0.5211, 0.7227, 0.1576], ["O", 0.1518, 0.8938, 0.8377], ["O", 0.0193, 0.6843, 0.0849], ["N", 0.0237, 0.0834, 0.9096], ["O", 0.442, 0.1072, 0.5738], ["O", 0.5066, 0.5062, 0.3788], ["O", 0.926, 0.203, 0.0977], ["Ta", 0.9665, 0.2338, 0.8158], ["O", 0.155, 0.252, 0.4353], ["Ta", 0.6477, 0.3982, 0.7168], ["Si", 0.0126, 0.6221, 0.8394], ["Ta", 0.2617, 0.2516, 0.8433], ["Si", 0.8313, 0.8546, 0.1641], ["Si", 0.5486, 0.0336, 0.52], ["O", 0.6685, 0.0732, 0.5845], ["O", 0.1352, 0.7621, 0.3324], ["O", 0.1446, 0.6341, 0.8955], ["N", 0.2415, 0.4952, 0.6153], ["N", 0.9967, 0.3335, 0.6685], ["Si", 0.5678, 0.8665, 0.1657], ["Ta", 0.2408, 0.7678, 0.868], ["O", 0.2378, 0.0913, 0.8047], ["O", 0.5581, 0.0691, 0.3857], ["Ta", 0.3093, 0.1778, 0.5175], ["N", 0.9515, 0.8338, 0.2474], ["O", 0.118, 0.4634, 0.2583], ["O", 0.9901, 0.1074, 0.4596], ["O", 0.2373, 0.7832, 0.0437], ["O", 0.7502, 0.3235, 0.5826], ["Ta", 0.1189, 0.787, 0.1593], ["O", 0.7957, 0.5263, 0.485], ["Si", 0.1125, 0.0219, 0.8083], ["Ta", 0.3986, 0.5048, 0.5208], ["O", 0.9043, 0.5112, 0.2877], ["O", 0.3296, 0.8069, 0.444], ["O", 0.7573, 0.3526, 0.1114], ["N", 0.3747, 0.3392, 0.4744], ["Ta", 0.4332, 0.321, 0.3149], ["Si", 0.6247, 0.3788, 0.144], ["O", 0.3974, 0.7618, 0.9136], ["O", 0.4562, 0.1748, 0.1839], ["O", 0.5167, 0.8999, 0.5449], ["O", 0.3037, 0.2232, 0.0062], ["Si", 0.2523, 0.5139, 0.2601], ["O", 0.7195, 0.1486, 0.0237], ["O", 0.1441, 0.6896, 0.5306], ["O", 0.5999, 0.456, 0.8609], ["O", 0.0723, 0.1122, 0.2408], ["O", 0.9198, 0.558, 0.9285], ["Si", 0.1697, 0.6165, 0.6436], ["O", 0.2022, 0.0465, 0.5153], ["Si", 0.4361, 0.2118, 0.049], ["Ta", 0.0056, 0.0657, 0.0811], ["O", 0.2586, 0.6261, 0.173], ["O", 0.9304, 0.6963, 0.4322], ["O", 0.6041, 0.9029, 0.0294], ["Si", 0.0048, 0.4277, 0.332], ["O", 0.8107, 0.7492, 0.0644], ["N", 0.5235, 0.3316, 0.0385], ["N", 0.2887, 0.5777, 0.3907], ["O", 0.2466, 0.2527, 0.6511], ["O", 0.0503, 0.0239, 0.6778], ["O", 0.5439, 0.7423, 0.3882], ["O", 0.5314, 0.4542, 0.6242], ["Si", 0.4585, 0.0668, 0.2804], ["Ta", 0.5818, 0.6218, 0.2814], ["Si", 0.8178, 0.2599, 0.0315], ["O", 0.6162, 0.5143, 0.1619], ["O", 0.9674, 0.2922, 0.3167], ["N", 0.8579, 0.3019, 0.9024], ["O", 0.7401, 0.6555, 0.3098], ["O", 0.6661, 0.0255, 0.8011], ["N", 0.4209, 0.5406, 0.9973], ["N", 0.3397, 0.4052, 0.2277], ["O", 0.7041, 0.8741, 0.2204], ["O", 0.4437, 0.665, 0.5669], ["O", 0.6338, 0.2364, 0.7479], ["Si", 0.0641, 0.0188, 0.5374], ["Si", 0.2327, 0.7039, 0.425], ["Si", 0.8437, 0.596, 0.3785], ["Ta", 0.8715, 0.427, 0.5929], ["N", 0.1209, 0.3104, 0.8611], ["O", 0.4817, 0.1065, 0.9652], ["O", 0.0376, 0.5923, 0.7045], ["O", 0.0239, 0.8946, 0.4836], ["N", 0.4614, 0.9458, 0.2106], ["O", 0.3593, 0.1448, 0.353], ["Si", 0.9968, 0.805, 0.3797], ["Si", 0.9078, 0.6854, 0.993], ["N", 0.0207, 0.4447, 0.478], ["O", 0.1044, 0.9334, 0.1038], ["Si", 0.71, 0.1263, 0.7085], ["O", 0.2517, 0.7084, 0.7176], ["Ta", 0.6235, 0.039, 0.9535], ["Ta", 0.1281, 0.3643, 0.5734], ["O", 0.789, 0.4935, 0.7181], ["O", 0.8483, 0.1426, 0.7199], ["O", 0.3937, 0.3609, 0.8401], ["O", 0.9533, 0.7469, 0.8734]]}, "run_times": ["r²SCAN and HSE06 on the channel in our DFT code, 2 runs (3 to 12 atoms): 22 to 28 s each on 16 vCPUs (AMD EPYC, Intel Xeon).", "melt, quench and vibrations of the glass with PET-MAD, 6 runs (105 atoms): 845 to 952 s each on 4 vCPUs (Intel Xeon).", "r²SCAN relaxation of the glass in our DFT code, 6 runs (105 atoms): 141 to 367 s each on 16 vCPUs (AMD EPYC, Intel Xeon).", "levels of the glass in our DFT code, once with HSE06 and twice with dielectric-dependent PBE0, 6 runs (105 atoms): 187 to 433 s each on 16 vCPUs (AMD EPYC, Intel Xeon).", "melt and quench of the film with PET-MAD, 16 runs (132 atoms): 909 to 2,405 s each on 4 vCPUs (AMD EPYC, Intel Xeon).", "relaxation of the sheet on the film with PET-MAD and D3, 16 runs (168 atoms): 237 to 1,228 s each on 4 vCPUs (AMD EPYC, Intel Xeon).", "r²SCAN+rVV10 relaxation of the stack in our DFT code, 16 runs (168 atoms): 63 to 163 s each on 16 vCPUs (AMD EPYC, Intel Xeon)."]}